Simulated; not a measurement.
{"formula": "Ag2PbNpI8", "space_group": "P-1", "property": "Mössbauer parameters", "of": {"nucleus": "237Np"}, "method": {"name": "r²SCAN", "program": "dft", "known_error": "In our tests its isomer shifts missed 6 measured ones by 6 mm/s on average, of a range of 92."}, "notes": ["The parameters are for atoms at rest. They are calculated with harder PAW data than usual. Velocities are for the γ ray of 59.54 keV. They are calculated without the U, on the structure and in the magnetic order that r²SCAN+U gave. The coupling is eQVzz, for the ground level's tabulated quadrupole moment Q of +3886 mb (Stone, IAEA, INDC(NDS)-0833, 2021).", "The isomer shift is against NpAl₂, from the density at the nucleus by a straight line that is fitted to the measured shifts of 6 sites. So few sites, of which only one is in a metal, make the known error itself unsure. The one of Np(VI) was missed by 16 mm/s when it was left out of the fit. We haven't compared this nucleus's calculated couplings with measured ones.", "Spin–orbit coupling is left out, which can move the gradients at and beside Pb, Np and I. In our tests it moved some heavy elements' by next to nothing, and Bi's in Bi₂Se₃ by over half.", "The gradients are those of the magnetic state, whose order, uneven filling of the orbitals or slight distortion can give a site a gradient or an asymmetry that the structure's symmetry forbids.", "The remaining notes are on the crystal's structure and ground state.", "The ground state's moments on neptunium are the spins alone, without the orbital moments that spin–orbit coupling brings. The real moments on neptunium, and their order, may be quite different, or they may vanish.", "r²SCAN+U can choose the wrong magnetic order, or give one to a crystal that really has none."], "caution": "The crystal's structure or ground state is in some doubt; see the notes after the results.", "values": {"sites": {"Np": {"isomer_shift_mm_per_s": 4, "quadrupole_coupling_mm_per_s": null}}}, "structure": {"cell": {"a": 7.56, "b": 7.758, "c": 9.25, "alpha": 71.11, "beta": 89.86, "gamma": 79.89}, "sites": [["Ag", "2i", 0.4726, 0.3561, 0.1574], ["Pb", "1a", 0, 0, 0], ["Np", "1b", 0, 0, 0.5], ["I", "2i", 0.1056, 0.2571, 0.1957], ["I", "2i", 0.1267, 0.2314, 0.6698], ["I", "2i", 0.3644, 0.7615, 0.5448], ["I", "2i", 0.397, 0.7522, 0.0877]], "relaxed_in": "r²SCAN+U (U = 1 eV on Np)", "starting_structure": "a calculated one from the Alexandria database"}, "ground_state": {"method": "r²SCAN+U", "program": "dft", "energy_above_hull_meV_per_atom": 34, "magnetic_order": "antiferromagnetic"}, "notes_on_the_results": {"notes": ["At Np the calculation gives a quadrupole coupling eQVzz of +19.61 mm/s, from Vzz = +10.0 towards a neighbouring I and η = 0.30, with Vzz in 10²¹ V/m².", "No quadrupole coupling is given as a value, since the f shell may be partly filled, and this calculation can't be relied on for which of its orbitals are filled.", "No hyperfine field is given, since at Np it usually comes mostly from the 5f electrons' orbital moment, which needs spin–orbit coupling.", "The remaining notes are on the crystal's structure and ground state.", "The spins lie 7.6 Å or more apart and hardly couple, so they would be paramagnetic at all but the lowest temperatures.", "The electrons with a U may settle in several states, and this is the lowest that a search found in this cell.", "The ground state's band edges weren't searched for again with spin–orbit coupling, so its gap with that may be too wide."]}, "run_times": {"this_property": ["r²SCAN single point, 2 runs (24 atoms, spin-polarised): 2.1 min (12 k-points) and 5.3 min (48 k-points) on 16 vCPUs (Intel Xeon).", "r²SCAN single point with electric field gradients (24 atoms, 48 k-points, spin-polarised, 800 eV cutoff): 11 min on 32 vCPUs (Intel Xeon).", "Together these used 8.0 vCPU-hours."]}}